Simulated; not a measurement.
{"material": "amorphous HfO₂", "defect": "Pt in place of Hf", "method": "These results are calculated by density functional theory, in the hybrid HSE06 unless a key names another functional. The film is modelled by 6 periodic cells, with no surface, which were chosen from 12 for a low energy and a wide gap. First the learned potential PET-MAD-S 1.6 quenched them from the melt at about 70 K/ps, with springs to keep hot anions from pairing. r²SCAN then aged each by keeping whichever of over 100 local disturbances lowered it, and r²SCAN+rVV10 relaxed it to zero stress. Plain r²SCAN then relaxed its atoms once more. Each site is a random Hf atom of a cell. The film only relaxes about the defect, and isn't melted or annealed with it, so an impurity that was there during growth may be bonded otherwise. Our plane-wave PAW DFT code relaxed each charge at fixed volume and spin, first in r²SCAN (500 eV) from distorted starts and from the neighbouring charges' structures, and then in HSE06 (450 eV) from the best of those, at Γ. Spin–orbit coupling and zero-point motion are left out. Charged cells have Kumagai and Oba's correction, and vertical levels that of Gake et al., both in our own code, with the film's dielectric constants from perturbation theory in r²SCAN, at Γ in one to three of its cells.", "known_error": "In our tests, mostly on vacancies, H and main-group guests in oxides and nitrides, a site's thermodynamic level in HSE06 moved by 0.05 eV in VASP at the same structures (root mean square), by 0.2 in a cell four times as large, and by 0.2 with 60% more starts, which moved a mean of six sites by 0.1. Most hardly moved, and a few by 1 eV or more. Those starts moved HSE06's vertical levels by 0.4 eV, and formation energies in both HSE06 and r²SCAN by 0.2, apart from two sites in Si₃N₄. Where we compared them, HSE06's gaps of such cells lay from about 1.5 eV under measured ones (SiO₂ and AlN) to about 1 over (Nb₂O₅), so whether a level near an edge is in a real film's gap isn't settled.", "check_against_measurements": "In HSE06, eleven vertical levels in amorphous oxides were 0.9 eV from measured absorption, photoemission and detrapping energies (root mean square), which misses our bar of 0.6, though an absorption also has the attraction that these leave out. The error in a change was 1.2 eV, against 2.1 for predicting none. HSE06's thermodynamic levels in two silicate glasses failed against redox potentials in melts: under 80% of pairs were in order, and changes were worse than predicting none. A melt compensates each charge and these cells don't, and the errors follow the defect's charge, by about 1 eV for each unit.", "definitions": "A level is the Fermi level at which two relaxed charges are equal in energy, whatever barrier lies between them. A vertical level keeps the atoms of its first charge, and has no attraction between electron and hole. Each method's edges are its own highest filled and lowest empty levels of the same cell with nothing added. They can be tail states, and they and the film's own traps can lie on the miscoordinated atoms that a fast quench leaves. U is the level at which a charge gains an electron less that at which it loses one. It is given only at sites where every carrier is on or beside the defect, and the spin on the Pt changes in both steps with no bond between anions made or broken, so its mean needn't be the difference of the mean levels. A carrier counts as spread if under about half of it lies in a sphere of 15 atoms' volume. So small a cell can't hold a shallow, hydrogen-like state. A state with no unpaired electron is spin-restricted. Each method has its own state of each charge, which is the lowest that it found, except that one with a spread carrier has to be 0.7 eV lower to count, and one with a carrier trapped elsewhere 0.5 eV. Charges that weren't tried can be lower, as the film itself can trap further carriers. A bond is any contact within 0.45 Å of the covalent radii's sum that no third atom bridges at over 80°. Formation energies have the Fermi level at the method's own valence edge, and exchange atoms with fcc Pt and hcp Hf. They leave out what the glass itself gained, where undoing the defect shows a gain. If the Pt held all the change, its formal valence would be the charge plus 4.", "charges_tried": ["+1", "0", "−1", "−2", "−3", "−4"], "sites": 6, "levels": [{"charges": "+1/0", "above_valence_edge_in_hse06_ev": {"mean": 1.0, "standard_deviation": 0.28, "sites": 6}, "below_conduction_edge_in_hse06_ev": {"mean": 4.61, "standard_deviation": 0.31, "sites": 6}, "above_valence_edge_by_site_in_hse06_ev": [0.94, 0.83, 1.13, 1.46, 0.65, 1.01], "above_valence_edge_in_r2scan_ev": {"mean": 0.45, "standard_deviation": 0.19, "sites": 6}, "notes_on_hse06": ["At 2 of the 6 sites the spin changes on the atoms beside the Pt, and hardly on the Pt itself."]}, {"charges": "0/−1", "above_valence_edge_in_hse06_ev": {"mean": 2.74, "standard_deviation": 0.25, "sites": 6}, "below_conduction_edge_in_hse06_ev": {"mean": 2.88, "standard_deviation": 0.21, "sites": 6}, "above_valence_edge_by_site_in_hse06_ev": [2.94, 2.47, 2.73, 2.42, 2.81, 3.06], "above_valence_edge_in_r2scan_ev": {"mean": 1.97, "standard_deviation": 0.28, "sites": 6}}, {"charges": "−1/−2", "above_valence_edge_in_hse06_ev": {"mean": 2.17, "standard_deviation": 0.22, "sites": 6}, "below_conduction_edge_in_hse06_ev": {"mean": 3.45, "standard_deviation": 0.28, "sites": 6}, "above_valence_edge_by_site_in_hse06_ev": [2.19, 2.03, 1.84, 2.33, 2.13, 2.48], "above_valence_edge_in_r2scan_ev": {"mean": 1.48, "standard_deviation": 0.19, "sites": 6}}, {"charges": "−2/−3", "above_valence_edge_in_hse06_ev": {"mean": 4.05, "standard_deviation": 0.5, "sites": 6}, "below_conduction_edge_in_hse06_ev": {"mean": 1.56, "standard_deviation": 0.4, "sites": 6}, "above_valence_edge_by_site_in_hse06_ev": [4.53, 3.5, 4.7, 3.74, 4.2, 3.66], "above_valence_edge_in_r2scan_ev": {"mean": 3.17, "standard_deviation": 0.49, "sites": 6}}, {"charges": "−3/−4", "above_valence_edge_in_hse06_ev": {"mean": 3.51, "standard_deviation": 0.41, "sites": 6}, "below_conduction_edge_in_hse06_ev": {"mean": 2.11, "standard_deviation": 0.35, "sites": 6}, "above_valence_edge_by_site_in_hse06_ev": [3.52, 2.99, 4.16, 3.69, 3.19, 3.48], "above_valence_edge_in_r2scan_ev": {"mean": 2.62, "standard_deviation": 0.37, "sites": 6}}, {"charges": "0/−2", "above_valence_edge_in_hse06_ev": {"mean": 2.45, "standard_deviation": 0.19, "sites": 6}, "below_conduction_edge_in_hse06_ev": {"mean": 3.16, "standard_deviation": 0.21, "sites": 6}, "above_valence_edge_by_site_in_hse06_ev": [2.57, 2.25, 2.28, 2.38, 2.47, 2.77], "above_valence_edge_in_r2scan_ev": {"mean": 1.73, "standard_deviation": 0.2, "sites": 6}}, {"charges": "−2/−4", "above_valence_edge_in_hse06_ev": {"mean": 3.78, "standard_deviation": 0.41, "sites": 6}, "below_conduction_edge_in_hse06_ev": {"mean": 1.84, "standard_deviation": 0.32, "sites": 6}, "above_valence_edge_by_site_in_hse06_ev": [4.03, 3.24, 4.43, 3.72, 3.69, 3.57], "above_valence_edge_in_r2scan_ev": {"mean": 2.89, "standard_deviation": 0.37, "sites": 6}}], "vertical_levels": [{"from_charge": "+1", "to_charge": "0", "above_valence_edge_in_hse06_ev": {"mean": 2.13, "standard_deviation": 0.39, "sites": 6}, "below_conduction_edge_in_hse06_ev": {"mean": 3.48, "standard_deviation": 0.44, "sites": 6}, "above_valence_edge_by_site_in_hse06_ev": [1.92, 2.15, 2.34, 2.73, 1.57, 2.09]}, {"from_charge": "0", "to_charge": "+1", "above_valence_edge_in_hse06_ev": {"mean": 0.06, "standard_deviation": 0.14, "sites": 6}, "below_conduction_edge_in_hse06_ev": {"mean": 5.55, "standard_deviation": 0.19, "sites": 6}, "above_valence_edge_by_site_in_hse06_ev": [0.12, -0.08, 0.04, 0.27, -0.1, 0.13], "notes_on_hse06": ["At 2 of the 6 sites it lies within the valence band."]}, {"from_charge": "0", "to_charge": "−1", "above_valence_edge_in_hse06_ev": {"mean": 4.61, "standard_deviation": 0.28, "sites": 6}, "below_conduction_edge_in_hse06_ev": {"mean": 1.01, "standard_deviation": 0.21, "sites": 6}, "above_valence_edge_by_site_in_hse06_ev": [4.63, 4.32, 4.89, 4.24, 4.66, 4.9]}, {"from_charge": "−1", "to_charge": "0", "above_valence_edge_in_hse06_ev": {"mean": 0.73, "standard_deviation": 0.49, "sites": 6}, "below_conduction_edge_in_hse06_ev": {"mean": 4.89, "standard_deviation": 0.48, "sites": 6}, "above_valence_edge_by_site_in_hse06_ev": [1.3, 0.17, 0.25, 0.56, 0.79, 1.29]}, {"from_charge": "−1", "to_charge": "−2", "above_valence_edge_in_hse06_ev": {"mean": 3.92, "standard_deviation": 0.6, "sites": 6}, "below_conduction_edge_in_hse06_ev": {"mean": 1.69, "standard_deviation": 0.6, "sites": 6}, "above_valence_edge_by_site_in_hse06_ev": [4.53, 3.36, 3.2, 3.72, 4.12, 4.62]}, {"from_charge": "−2", "to_charge": "−1", "above_valence_edge_in_hse06_ev": {"mean": 0.92, "standard_deviation": 0.28, "sites": 6}, "below_conduction_edge_in_hse06_ev": {"mean": 4.69, "standard_deviation": 0.33, "sites": 6}, "above_valence_edge_by_site_in_hse06_ev": [1.16, 1.07, 0.87, 0.67, 0.54, 1.23]}, {"from_charge": "−2", "to_charge": "−3", "above_valence_edge_in_hse06_ev": {"mean": 5.67, "standard_deviation": 0.41, "sites": 3}, "below_conduction_edge_in_hse06_ev": {"mean": -0.04, "standard_deviation": 0.39, "sites": 3}, "above_valence_edge_by_site_in_hse06_ev": [null, null, null, 5.27, 5.66, 6.08], "notes_on_hse06": ["At 3 of the 6 sites there is no value, as a carrier lay away from the defect, the orbital nearest the gap wasn't the defect's, the changed state wasn't found on it, or a calculation failed. The mean leaves such sites out.", "At 1 of the 6 sites it lies within the conduction band."]}, {"from_charge": "−3", "to_charge": "−2", "above_valence_edge_in_hse06_ev": {"mean": 2.15, "standard_deviation": 0.5, "sites": 6}, "below_conduction_edge_in_hse06_ev": {"mean": 3.47, "standard_deviation": 0.4, "sites": 6}, "above_valence_edge_by_site_in_hse06_ev": [2.44, 1.53, 2.89, 2.06, 2.27, 1.7]}, {"from_charge": "−3", "to_charge": "−4", "above_valence_edge_in_hse06_ev": {"mean": 5.19, "standard_deviation": 0.5, "sites": 6}, "below_conduction_edge_in_hse06_ev": {"mean": 0.42, "standard_deviation": 0.41, "sites": 6}, "above_valence_edge_by_site_in_hse06_ev": [5.53, 4.43, 5.89, 5.2, 5.19, 4.93], "notes_on_hse06": ["At 1 of the 6 sites it lies within the conduction band."]}, {"from_charge": "−4", "to_charge": "−3", "above_valence_edge_in_hse06_ev": {"mean": 1.94, "standard_deviation": 0.26, "sites": 6}, "below_conduction_edge_in_hse06_ev": {"mean": 3.68, "standard_deviation": 0.29, "sites": 6}, "above_valence_edge_by_site_in_hse06_ev": [1.76, 1.78, 2.03, 2.15, 1.61, 2.3]}], "u_by_charge_in_hse06_ev": {"0": {"mean": 1.95, "standard_deviation": 0.24, "sites": 4}, "−1": {"mean": -0.57, "standard_deviation": 0.28, "sites": 6}, "−2": {"mean": 1.89, "standard_deviation": 0.64, "sites": 6}, "−3": {"mean": -0.55, "standard_deviation": 0.4, "sites": 6}}, "states_in_hse06": [{"charge": "+1", "sites_by_where_its_carriers_lie": {"on or beside the defect": 6}, "sites_where_it_is_the_lowest_of_the_charges_tried_somewhere_in_the_gap": 6, "sites_by_unpaired_electrons": {"1": 6}, "sites_by_element_with_most_spin": {"O": 6}, "spin_on_the_added_Pt_where_the_state_has_unpaired_electrons": {"mean": 0.22, "standard_deviation": 0.08, "sites": 6}, "bonds_of_the_added_Pt": {"O": {"mean_number": 6.0, "mean_length_angstrom": 1.99}}, "formation_energy_in_r2scan_ev": {"mean": 9.98, "standard_deviation": 0.24, "sites": 6}}, {"charge": "0", "sites_by_where_its_carriers_lie": {"on or beside the defect": 6}, "sites_where_it_is_the_lowest_of_the_charges_tried_somewhere_in_the_gap": 6, "sites_by_unpaired_electrons": {"0": 6}, "bonds_of_the_added_Pt": {"O": {"mean_number": 6.0, "mean_length_angstrom": 2.02}}, "formation_energy_in_r2scan_ev": {"mean": 10.43, "standard_deviation": 0.21, "sites": 6}}, {"charge": "−1", "sites_by_where_its_carriers_lie": {"on or beside the defect": 6}, "sites_where_it_is_the_lowest_of_the_charges_tried_somewhere_in_the_gap": 0, "sites_by_unpaired_electrons": {"1": 6}, "sites_by_element_with_most_spin": {"Pt": 6}, "spin_on_the_added_Pt_where_the_state_has_unpaired_electrons": {"mean": 0.62, "standard_deviation": 0.04, "sites": 6}, "bonds_of_the_added_Pt": {"O": {"mean_number": 4.8, "mean_length_angstrom": 2.05}}, "formation_energy_in_r2scan_ev": {"mean": 12.4, "standard_deviation": 0.16, "sites": 6}}, {"charge": "−2", "sites_by_where_its_carriers_lie": {"on or beside the defect": 6}, "sites_where_it_is_the_lowest_of_the_charges_tried_somewhere_in_the_gap": 6, "sites_by_unpaired_electrons": {"0": 6}, "bonds_of_the_added_Pt": {"O": {"mean_number": 4.0, "mean_length_angstrom": 2.02}}, "formation_energy_in_r2scan_ev": {"mean": 13.88, "standard_deviation": 0.24, "sites": 6}}, {"charge": "−3", "sites_by_where_its_carriers_lie": {"on or beside the defect": 6}, "sites_where_it_is_the_lowest_of_the_charges_tried_somewhere_in_the_gap": 0, "sites_by_unpaired_electrons": {"1": 6}, "sites_by_element_with_most_spin": {"Pt": 6}, "spin_on_the_added_Pt_where_the_state_has_unpaired_electrons": {"mean": 0.68, "standard_deviation": 0.02, "sites": 6}, "bonds_of_the_added_Pt": {"O": {"mean_number": 3.3, "mean_length_angstrom": 2.15}, "Hf": {"mean_number": 0.3, "mean_length_angstrom": 2.92}}, "formation_energy_in_r2scan_ev": {"mean": 17.04, "standard_deviation": 0.5, "sites": 6}}, {"charge": "−4", "sites_by_where_its_carriers_lie": {"on or beside the defect": 6}, "sites_where_it_is_the_lowest_of_the_charges_tried_somewhere_in_the_gap": 6, "sites_by_unpaired_electrons": {"0": 6}, "bonds_of_the_added_Pt": {"O": {"mean_number": 2.0, "mean_length_angstrom": 2.07}, "Hf": {"mean_number": 1.5, "mean_length_angstrom": 2.75}}, "formation_energy_in_r2scan_ev": {"mean": 19.67, "standard_deviation": 0.75, "sites": 6}}], "film": {"cells": 6, "atoms_in_a_cell": {"Hf": 36, "O": 72}, "atoms_of_all_its_cells_by_number_of_bonds_in_r2scan": {"Hf": {"5": 4, "6": 77, "7": 113, "8": 20, "9": 2}, "O": {"2": 9, "3": 265, "4": 152, "5": 6}}, "density_in_r2scan_rvv10_g_per_cm3": 9.64, "static_dielectric_constant_in_r2scan": 19.14, "electronic_dielectric_constant_in_r2scan": 4.52, "gap_in_hse06_ev": 5.62, "gap_in_r2scan_ev": 4.49, "cells_found_to_trap_one_hole_stably_with_nothing_added_in_hse06": "6 of 6", "level_of_that_hole_above_valence_edge_in_hse06_ev": {"mean": 1.0, "standard_deviation": 0.14, "sites": 6}, "cells_found_to_trap_one_electron_stably_with_nothing_added_in_hse06": "5 of 5", "level_of_that_electron_above_valence_edge_in_hse06_ev": {"mean": 5.04, "standard_deviation": 0.13, "sites": 5}}, "run_times": ["a batch of r²SCAN relaxations in our DFT code, 178 runs (108 atoms): 16 to 966 s each on 16 vCPUs (AMD EPYC, Intel Xeon).", "a batch of HSE06 relaxations in our DFT code, 49 runs (108 atoms): 50 to 1,728 s each on 16 vCPUs (AMD EPYC).", "a batch of HSE06 single points in our DFT code, 6 runs (108 atoms): 829 to 1,138 s each on 16 vCPUs (AMD EPYC)."]}